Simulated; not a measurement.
{"formula": "Yb5Ge3", "space_group": "P6_3/mcm", "property": "Bader charges", "method": {"name": "r²SCAN, with Bader's analysis of the density", "program": "our DFT code", "known_error": "In our tests on over 100 crystals, our DFT code's and VASP's mean charges of an element differed by 0.01 e in the median, and by about 0.3 e at most, in perchlorates, where our DFT code's match a calculation with all the electrons."}, "notes": ["A Bader charge is not an oxidation state: in a salt it's usually smaller, and in an alloy it also counts how the atoms share the space.", "Our own script averages the atoms' charges, and gives any maximum of the density on a bond between two like atoms of a non-metal or metalloid to those atoms.", "The values leave out spin–orbit coupling.", "The remaining notes are on the crystal's structure and ground state.", "A real form can lie above another if it is made at high pressure or temperature. DFT can also misrank two forms, as r²SCAN puts rutile above anatase, and hcp Co above bcc.", "r²SCAN binds trivalent Yb too weakly, by about 0.6 eV for each Yb atom beyond its usual error, and divalent YbCl₂ by 0.4, in our tests against measurement. It also puts Yb's filled 4f levels too high, which narrows the gap of a compound of divalent Yb or closes it."], "caution": "Some of these results are doubtful; see the notes after them.", "structure": {"cell": {"a": 8.557, "c": 6.514}, "sites": [["Yb", "4d", "1/3", "2/3", 0], ["Yb", "6g", 0.2739, 0, 0.25], ["Ge", "6g", 0.622, 0, 0.25]], "relaxed_in": "r²SCAN", "starting_structure": "a measured one from the Crystallography Open Database"}, "values": {"mean_charges_e": null}, "ground_state": {"method": "r²SCAN", "program": "our DFT code", "energy_above_hull_meV_per_atom": 17, "magnetic_order": "ferrimagnetic", "kind_of_order_is_decided_in_this_method": false}, "notes_on_the_results": {"notes": ["A run for this analysis departs from the ground state's: a moment differs by 0.66 μB. So one of the two isn't converged, or they are in different states. For that reason its figures, which follow, don't count as the crystal's values.", "Bader charges, in e, as each element's mean: Yb +1.31 and Ge −2.18.", "The atoms' regions have mean volumes, in Å³, of: Yb 19.0 and Ge 37.1.", "The remaining notes are on the crystal's structure and ground state.", "The crystal lies 17 meV per atom above another structure of this formula, one built by analogy with a form of Yb₅Sn₃, in space group I4/mcm.", "The magnetic order is undecided, since the lowest states are too close to rank with confidence. DFT often gives a metal weak moments that the real one lacks, so this one's may not be real.", "Spin–orbit coupling takes the ground state's density of states at the Fermi level from 2.69 to 4.58 per eV per atom. So large a change may come from a sharp peak, and is then unreliable.", "Spin–orbit coupling takes the ground state's largest spin moment from 0.32 to 0.21 μB."]}, "run_times": {"this_property": ["Our DFT code, r²SCAN single point with Bader charges, with its SCF unconverged (16 atoms, 288 k-points, spin-polarised): 16 min on 16 vCPUs (AMD EPYC).", "Our DFT code, r²SCAN single point with Bader charges (16 atoms, 288 k-points, spin-polarised): 43 min on 32 vCPUs (Intel Xeon).", "Together these used 27 vCPU-hours."]}}